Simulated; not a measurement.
{"formula": "Ba3Fe2PtO9", "space_group": "P6_3mc", "property": "altermagnetism and spin splitting", "method": {"name": "r²SCAN+U (U = 2.5 eV on Fe)", "program": "dft", "known_error": "Its classing of a given order agreed with a second analysis for all 137 antiferromagnets in our tests, and r²SCAN overstated the largest splitting by 40% in the one metal that we set against photoemission (Yang et al., arXiv:2405.12575)."}, "notes": ["The remaining notes are on the crystal's structure and ground state.", "The ground state's band edges weren't searched for again with spin–orbit coupling, so its gap with that may be too wide. The ground state's two gaps alone don't show whether spin–orbit coupling has inverted the bands.", "In our tests on oxides, the gap in r²SCAN with a U missed measured ones by 0.5 eV on average, and was about as often too wide as too narrow.", "r²SCAN+U can choose the wrong magnetic order, or give one to a crystal that really has none."], "structure": {"cell": {"a": 5.699, "c": 14.095}, "sites": [["Ba", "2a", 0, 0, 0], ["Ba", "2b", "1/3", "2/3", 0.1617], ["Ba", "2b", "1/3", "2/3", 0.8377], ["Fe", "2a", 0, 0, 0.2518], ["Fe", "2b", "1/3", "2/3", 0.5978], ["Pt", "2b", "1/3", "2/3", 0.4081], ["O", "6c", 0.1655, 0.8345, 0.3262], ["O", "6c", 0.1719, 0.8281, 0.6647], ["O", "6c", 0.483, 0.517, 0.5021]], "relaxed_in": "r²SCAN+U (U = 2.5 eV on Fe)", "starting_structure": "a guess, made by putting other elements into another crystal's structure, and relaxing or resizing it with learned potentials"}, "values": {"is_altermagnet": true, "largest_spin_moment_within_a_sphere_μB": 3.8, "wave_type": "g", "mean_splitting_in_the_top_1_eV_of_filled_states_eV": 0.009, "mean_splitting_in_the_bottom_1_eV_of_empty_states_eV": 0.003, "largest_splitting_in_those_filled_states_eV": 0.11, "is_clearly_below_other_sorts_of_order": true, "best_other_order_less_best_altermagnet_meV_per_magnetic_atom": 1.8}, "ground_state": {"method": "r²SCAN+U", "program": "dft", "energy_above_hull_meV_per_atom": 0, "magnetic_order": "antiferromagnetic"}, "notes_on_the_results": {"notes": ["In the calculated order, spins are parallel out to 5.70 Å, and opposed in all of the Fe1–Fe2 pairs at 5.88 Å and in none at 6.93 Å. An element's sites are numbered as they come in the structure. The real crystal's pattern can be another.", "It is an altermagnet, of g-wave type. No translation or inversion takes one spin's atoms to the other's, but a sixfold screw rotation does. So the two spins' bands are split, with a sign that changes across four surfaces through Γ. Of the orders that were searched, the best that isn't an altermagnet lies 3.8 meV per Fe higher. An order that alternates from cell to cell is no altermagnet. For each of the 3 distinct ways to double the cell, the one that is most like this order was also run, with no atom moved from this order's own relaxed structure. The lowest of those, which alternates across the (001) planes, lies 1.8 meV per Fe higher. The energy that is given for the best other order counts the lowest of the doubled cells too.", "The splittings leave out spin–orbit coupling, and are between each band and the same band of the other spin at its k-point. A mean splitting is over a mesh of 251 k-points that is skewed to keep off the planes where symmetry allows no splitting. The largest splitting found in the top 1 eV of the filled states is 0.11 eV, between −1.03 and −0.92 eV from the valence top, at a point near k = (0.27, 0.14, 0.22). Bands are paired in order of energy, which understates a splitting where they cross. Here k is in the reciprocal axes of the conventional cell."]}, "run_times": {"this_property": ["r²SCAN+U single point with band energies (30 atoms, 147 k-points, bands at 125 k-points, spin-polarised): 1.8 min on 16 vCPUs (AMD EPYC).", "r²SCAN+U single point, 4 runs (spin-polarised): from 23 s (30 atoms, 72 k-points) to 81 s (60 atoms, 36 k-points) on 16 vCPUs (AMD EPYC), summing to 3.7 min.", "Together these used 87 vCPU-minutes."]}}